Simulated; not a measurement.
{"formula": "BaBiBSe4", "space_group": "C2/m", "property": "refractive index and optical absorption", "method": {"name": "r²SCAN+rVV10 by independent particles, moved to HSE06's gap, without excitons, local fields, phonons or spin–orbit coupling", "program": "dft", "known_error": "In our tests on 54 crystals with direct gaps over 1.2 eV, it missed the refractive index measured below the gap by 3% on average, while Abbe numbers were about a quarter too high, and absorption near the edge was often only half the measured."}, "notes": ["Local fields, which are strong in a molecule or a molecular ion, would lower the index most along its bonds, and can halve the birefringence. If p, d or f levels of Bi form a band edge, spin–orbit coupling mixes them, which can brighten a weak or forbidden transition, though not one that parity forbids, and can shrink the spread between polarisations.", "The onsets share the error of HSE06's gap. In our tests on 56 compounds of Tl, Pb or Bi, HSE06 without spin–orbit coupling missed the measured gap by 0.5 eV on average, and was usually too wide.", "Coordinates of k are in the reciprocal axes of the conventional cell.", "The remaining notes are on the crystal's structure and ground state.", "Without spin–orbit coupling, the gap in r²SCAN+rVV10 of a compound of Pb, Bi or Po can be far wider than the real one, as it is in PbTe and Bi₂Te₃.", "With spin–orbit coupling a gap in r²SCAN+rVV10 is usually too narrow, so it needn't be nearer the real one than the gap without."], "caution": "Some of these results are doubtful; see the notes after them.", "structure": {"cell": {"a": 15.423, "b": 6.567, "c": 7.9, "beta": 101.59}, "sites": [["Ba", "4i", 0.1836, 0, 0.1859], ["Bi", "4i", 0.456, 0, 0.2437], ["B", "4i", 0.1038, 0, 0.6499], ["Se", "4i", 0.032, 0, 0.8217], ["Se", "4i", 0.3419, 0, 0.9434], ["Se", "8j", 0.1399, 0.2546, 0.5622]], "relaxed_in": "r²SCAN+rVV10", "starting_structure": "a calculated one, made by putting other elements into a structure from the Materials Project or the Crystallography Open Database and relaxing it with the learned potential PET-OMat"}, "values": {"refractive_index_at_long_wavelengths": 2.75, "electronic_permittivity": 7.54, "refractive_index_at_589_nm": 3.15, "refractive_index_at_589_nm_by_polarisation": {"at 39° from a": 2.68, "at 28° from c": 3.11, "along b": 3.6}, "birefringence_at_long_wavelengths": 0.508, "birefringence_at_589_nm": 0.926, "abbe_number": null, "onset_of_direct_absorption_at_1_per_μm_eV": 2.39, "onset_above_band_gap_eV": 0.48, "onset_of_direct_absorption_at_10_per_μm_eV": 2.63, "direct_absorption_at_589_nm_per_μm": 0, "efficiency_of_an_ideal_solar_cell_0.5_μm_thick_by_direct_absorption_percent": 11.2}, "ground_state": {"method": "r²SCAN+rVV10", "program": "dft", "energy_above_hull_meV_per_atom": 29, "magnetic_order": "none"}, "notes_on_the_results": {"notes": ["Every transition is moved up by 0.37 eV, which makes the least direct gap 2.19 eV, as in HSE06. The band gap in HSE06 is 1.91 eV, and without phonons nothing is absorbed between the two.", "The transition across r²SCAN+rVV10's least direct gap, at the zone-boundary point k = (1, 0, 0), is forbidden or nearly so: its Kane energy 2|p|²/m is under 0.01 eV. The first transition at that point whose mean Kane energy is 1 eV or more lies 0.42 eV higher.", "Some polarisation reaches 1 per μm at 2.37 eV, and at 2.58 eV all of them do, a spread of 0.21 eV. The first polarisation lies along b and the last at 47° from a, 90° apart.", "Up to 9 eV, the mean ε₂, smoothed, has peaks of 9.7 at 3.4 eV and 6.6 at 6.5 eV.", "The mean index rises by 0.6934 from 656 to 486 nm, for an Abbe number of 3.1, which doesn't count, since the crystal absorbs at or near those wavelengths.", "Sunlight (AM1.5G) offers 16.6 mA/cm² above the band gap of 1.91 eV, of which a film 500 nm thick on a mirror, with no reflection at its front, absorbs 7.6 by direct transitions. With only the radiative loss of a perfect absorber with that gap, a film's efficiency would be 11.2%.", "Spin–orbit coupling, which is left out, narrows the least direct gap by 0.27 eV, and may move the onsets by as much. The absorption at 589 nm could then be much stronger."]}, "run_times": {"this_property": ["HSE06 single point with band energies (14 atoms, 30 k-points, bands at 6 k-points): 63 s on 16 vCPUs (AMD EPYC).", "r²SCAN+rVV10 single point with independent-particle optics, 2 runs (14 atoms, 48 k-points): 67 s (1 k-point for the optics, 36 empty bands) and 20 min (80 empty bands) on 4 vCPUs (AMD EPYC).", "Together these used 1.7 vCPU-hours."]}}